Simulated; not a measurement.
{"material": "amorphous Mg₀.₈Ga₀.₂O₁.₁ on monolayer WSe₂", "family": "amorphous insulators on monolayer channels", "design": {"channel": "WSe2", "host": "Mg", "guest": "Ga", "share": 0.2, "nitrogen": 0}, "what": "one periodic stack of amorphous Mg₀.₈Ga₀.₂O₁.₁ and monolayer WSe₂, with two interfaces", "formula": "Ga14Mg56W12H8O81Se24", "method": "A stack is periodic, with one perfect trigonal prismatic sheet of 12 formula units between the two faces of a film of the insulator. The film was melted and quenched alone by the learned potential PET-MAD, with every mass set to 25 u, and four hydrogens on each face, which extra anions balance (two H₂O in an oxide). Restraints kept it within 21 Å, the anions apart, and each hydrogen on an anion near its face. That potential, with D3's dispersion, laid the sheet on the film and set the stack's height. Then r²SCAN+rVV10 relaxed its atoms for up to about eight steps at Γ, and r²SCAN at one other k-point lined up the sheet and the film's middle by the potentials at their atoms. The insulator's edges are medians over 6 cells of the glass alone, which PET-MAD quenched and r²SCAN relaxed. They are from PBE0 with 1/ε∞ of exact exchange, in one snapshot of PET-MAD's zero-point and 300 K vibrations. The sheet is cut from the 2H crystal, as r²SCAN+rVV10 relaxes that. Its edges are the free sheet's in HSE06, each moved as spin–orbit coupling moves r²SCAN's. The code is our DFT code, but for the crystal, the spin–orbit shifts and the glass's ε∞, which are VASP's.", "check_against_measurements": {"summary": "This method failed its check, against 20 barriers for holes by photoemission on MoS₂ and WS₂ of one or more layers. A change of insulator was 1.31 eV off (root mean square), where 0.5 was allowed and predicting no change gives 1.28. The values were 1.0 eV off, and the worst, one each of TiO₂ and ZnO, 2.5 eV. Three changes of channel on silica were 0.95 eV off, against 0.57. Six conduction edges by internal photoemission were from 0.4 eV too low to 1.4 eV too high. These figures are from before hydrogen was tethered to the anions in the melt. The channel's gap, which the barrier for electrons subtracts, is unchecked, as are the density, the permittivity and the bonds.", "properties": {}}, "caveats": ["The barriers rest on the dipoles of the film's faces, which the potential and the assumed amount of hydrogen set, and the standard errors leave that out. The potential feels no long-range field, and nothing keeps a film unpolarised. So a stack's barriers are for the film's middle, between faces whose own can differ by 2 eV. An insulator that is grown on a sheet may meet it quite differently, and its screening of the sheet's gap isn't included.", "A stack has a gap if r²SCAN gives it over 0.3 eV at its one k-point. The others are averaged in, and the mean is unsound if they are the majority.", "By our own rule, a cell is partly crystallised if its cations' strongest Bragg peak is over half a perfect crystal's. Glassy ones have 0.15 to 0.4 of it, and some lie between.", "The hybrid's gaps of these glasses can miss those of real films by about 2 eV either way. Silica's is 9.9 eV against a measured 8.9 (Afanas'ev and Stesmans, 2000).", "The quick quench leaves defects in some films, such as molecules of water, or silicon with under four anions."], "this_stack": {"electron_barrier_ev": 1.428, "hole_barrier_ev": 2.147, "r2scan_gap_at_one_k_point_ev": 1.78}, "mean_of_all_stacks": {"electron_barrier_ev": 1.534, "hole_barrier_ev": 2.04, "percent_with_a_gap": 100.0}, "partly_crystallised": false, "strongest_bragg_peak_of_the_cations": 0.187, "closest_pair_across_without_hydrogen": {"atoms": "Se–O", "angstrom": 3.2}, "hydrogens_on_no_anion": 0, "oxygens_with_two_or_more_hydrogens": 0, "quench_ps": 15.3, "structure_from_learned_potential": {"lattice_angstrom": [[11.424, 0.0, 0.0], [-5.712, 9.894, 0.0], [0.0, 0.0, 28.252]], "sites_fractional": [["W", 0.1691, 0.6617, 0.0627], ["Se", 0.8361, 0.3282, 0.0041], ["Se", 0.8362, 0.3276, 0.1211], ["W", 0.3375, 0.9957, 0.0635], ["Se", 0.0025, 0.6618, 0.0042], ["Se", 0.0031, 0.6602, 0.1223], ["W", 0.1697, 0.1621, 0.0636], ["Se", 0.8368, 0.8281, 0.0045], ["Se", 0.8357, 0.8284, 0.1224], ["W", 0.3374, 0.4948, 0.0627], ["Se", 0.0034, 0.1607, 0.0043], ["Se", 0.0025, 0.1622, 0.1221], ["W", 0.5035, 0.8283, 0.0628], ["Se", 0.17, 0.4948, 0.004], ["Se", 0.1706, 0.4953, 0.1208], ["W", 0.5031, 0.3284, 0.0633], ["Se", 0.1694, 0.9933, 0.0061], ["Se", 0.1696, 0.9951, 0.1224], ["W", 0.67, 0.6617, 0.0633], ["Se", 0.3359, 0.3269, 0.0043], ["Se", 0.3363, 0.3287, 0.1221], ["W", 0.836, 0.9947, 0.0632], ["Se", 0.5039, 0.6617, 0.004], ["Se", 0.5029, 0.6616, 0.1218], ["W", 0.6689, 0.1609, 0.0629], ["Se", 0.3367, 0.829, 0.0042], ["Se", 0.3358, 0.8278, 0.1213], ["W", 0.8364, 0.4953, 0.063], ["Se", 0.5026, 0.1617, 0.0043], ["Se", 0.5036, 0.1621, 0.1222], ["W", 0.0017, 0.8266, 0.0639], ["Se", 0.6696, 0.4949, 0.0043], ["Se", 0.6701, 0.4951, 0.1221], ["W", 0.003, 0.3278, 0.0626], ["Se", 0.67, 0.9949, 0.004], ["Se", 0.669, 0.9946, 0.1219], ["Mg", 0.9468, 0.615, 0.6926], ["O", 0.6461, 0.6861, 0.6938], ["O", 0.5522, 0.374, 0.6712], ["Mg", 0.3358, 0.4972, 0.5332], ["O", 0.2935, 0.6202, 0.4901], ["O", 0.8295, 0.3157, 0.8124], ["O", 0.5067, 0.0878, 0.3852], ["O", 0.4477, 0.0029, 0.7845], ["O", 0.8838, 0.1138, 0.5454], ["Mg", 0.4445, 0.6708, 0.2781], ["Mg", 0.4856, 0.0462, 0.7155], ["O", 0.8273, 0.6178, 0.746], ["Mg", 0.0074, 0.1472, 0.4949], ["O", 0.9423, 0.6397, 0.3796], ["Mg", 0.8109, 0.4683, 0.5941], ["Ga", 0.3442, 0.2562, 0.4793], ["Mg", 0.8605, 0.1929, 0.3577], ["O", 0.1655, 0.1139, 0.9069], ["O", 0.9784, 0.3779, 0.3155], ["Mg", 0.4365, 0.4931, 0.4155], ["O", 0.8159, 0.3117, 0.4007], ["O", 0.1968, 0.4824, 0.5782], ["Mg", 0.1551, 0.3948, 0.3426], ["O", 0.1961, 0.8839, 0.4639], ["Ga", 0.1355, 0.054, 0.8471], ["O", 0.4702, 0.9117, 0.4673], ["O", 0.2601, 0.1645, 0.8028], ["Mg", 0.185, 0.3293, 0.62], ["O", 0.3494, 0.1875, 0.4202], ["O", 0.8033, 0.0645, 0.6568], ["Mg", 0.2184, 0.186, 0.37], ["Mg", 0.6708, 0.2791, 0.6594], ["O", 0.5047, 0.581, 0.567], ["Mg", 0.5999, 0.7872, 0.5711], ["Mg", 0.9641, 0.9817, 0.385], ["Mg", 0.2994, 0.9876, 0.4019], ["Mg", 0.8282, 0.8154, 0.6743], ["Mg", 0.1328, 0.2163, 0.7744], ["O", 0.0828, 0.8981, 0.8181], ["O", 0.4606, 0.6772, 0.4062], ["Mg", 0.8763, 0.1779, 0.8147], ["O", 0.0129, 0.8263, 0.5388], ["O", 0.9627, 0.9766, 0.4579], ["O", 0.3122, 0.4024, 0.4693], ["O", 0.7879, 0.7971, 0.3885], ["Mg", 0.1485, 0.5965, 0.5356], ["O", 0.4725, 0.7211, 0.8289], ["O", 0.5173, 0.3644, 0.4996], ["O", 0.8557, 0.4441, 0.6569], ["Ga", 0.5105, 0.7247, 0.6945], ["O", 0.5152, 0.3098, 0.3185], ["Mg", 0.1998, 0.6871, 0.723], ["O", 0.1426, 0.7311, 0.2838], ["Mg", 0.4005, 0.9852, 0.5954], ["O", 0.0113, 0.4193, 0.2234], ["Mg", 0.6405, 0.181, 0.7928], ["O", 0.0202, 0.5373, 0.7408], ["Mg", 0.6195, 0.7889, 0.3618], ["Mg", 0.0176, 0.1365, 0.6864], ["Mg", 0.3341, 0.8407, 0.2719], ["Mg", 0.2623, 0.9788, 0.7757], ["Ga", 0.3395, 0.9122, 0.5061], ["Ga", 0.0869, 0.9447, 0.4904], ["O", 0.4804, 0.8343, 0.3219], ["O", 0.9618, 0.7588, 0.6461], ["O", 0.0625, 0.1163, 0.6175], ["Mg", 0.364, 0.2072, 0.6626], ["O", 0.787, 0.649, 0.4672], ["O", 0.2764, 0.7987, 0.5586], ["Mg", 0.1746, 0.4563, 0.4506], ["Mg", 0.0322, 0.4729, 0.6317], ["Mg", 0.9523, 0.4723, 0.3676], ["O", 0.4462, 0.4616, 0.7546], ["O", 0.1702, 0.6615, 0.6528], ["Mg", 0.3111, 0.6844, 0.3628], ["Mg", 0.0235, 0.3749, 0.7318], ["Ga", 0.4633, 0.7473, 0.4661], ["O", 0.5689, 0.6328, 0.3112], ["Mg", 0.1109, 0.6818, 0.4272], ["Ga", 0.8791, 0.3471, 0.4625], ["O", 0.1395, 0.526, 0.3936], ["O", 0.2687, 0.5623, 0.3054], ["Mg", 0.7348, 0.1481, 0.5508], ["O", 0.3793, 0.697, 0.74], ["O", 0.7596, 0.5794, 0.5606], ["O", 0.7039, 0.0333, 0.7944], ["O", 0.333, 0.2909, 0.6041], ["Mg", 0.5367, 0.2754, 0.3866], ["Ga", 0.2961, 0.4188, 0.7134], ["O", 0.6131, 0.7585, 0.496], ["O", 0.5912, 0.923, 0.7109], ["Ga", 0.5766, 0.0145, 0.3408], ["Mg", 0.6307, 0.5226, 0.7244], ["Mg", 0.1306, 0.9347, 0.6815], ["Ga", 0.8838, 0.0375, 0.6009], ["Mg", 0.6215, 0.5607, 0.5177], ["Mg", 0.6254, 0.0755, 0.4359], ["O", 0.6847, 0.1968, 0.7221], ["O", 0.6037, 0.487, 0.3914], ["O", 0.3487, 0.1001, 0.7178], ["O", 0.5223, 0.0713, 0.6478], ["Ga", 0.7567, 0.0816, 0.729], ["Ga", 0.5063, 0.4608, 0.3293], ["Mg", 0.5761, 0.2499, 0.5286], ["O", 0.3677, 0.5216, 0.661], ["O", 0.028, 0.1558, 0.8389], ["O", 0.999, 0.5778, 0.5729], ["Mg", 0.576, 0.215, 0.2784], ["O", 0.7082, 0.3151, 0.2319], ["O", 0.4042, 0.7587, 0.2281], ["O", 0.2367, 0.9836, 0.6221], ["Mg", 0.1141, 0.5514, 0.272], ["O", 0.4045, 0.0784, 0.5342], ["Ga", 0.7839, 0.6312, 0.4017], ["Mg", 0.2113, 0.1067, 0.5806], ["O", 0.2206, 0.2355, 0.7058], ["Mg", 0.9117, 0.6279, 0.5145], ["O", 0.3314, 0.3858, 0.3591], ["O", 0.4938, 0.7813, 0.6338], ["Mg", 0.8492, 0.4671, 0.776], ["O", 0.0706, 0.3461, 0.6675], ["O", 0.7014, 0.0019, 0.3839], ["O", 0.0105, 0.3032, 0.4707], ["O", 0.7096, 0.2155, 0.488], ["Mg", 0.4073, 0.2653, 0.7584], ["Ga", 0.6119, 0.9732, 0.6406], ["O", 0.2415, 0.8035, 0.3805], ["O", 0.1342, 0.982, 0.3641], ["O", 0.9444, 0.1773, 0.7467], ["O", 0.181, 0.1302, 0.511], ["O", 0.9937, 0.5399, 0.4758], ["O", 0.7831, 0.8512, 0.6041], ["Mg", 0.3106, 0.6349, 0.6233], ["Mg", 0.098, 0.7981, 0.3394], ["O", 0.9783, 0.9489, 0.7128], ["Mg", 0.3719, 0.566, 0.789], ["O", 0.6048, 0.9702, 0.5739], ["O", 0.6932, 0.2784, 0.5825], ["Mg", 0.975, 0.8096, 0.7623], ["O", 0.0365, 0.1799, 0.3653], ["O", 0.1421, 0.8222, 0.7319], ["O", 0.7066, 0.1563, 0.3047], ["Mg", 0.7793, 0.8186, 0.4606], ["Mg", 0.1206, 0.767, 0.6049], ["O", 0.1942, 0.4143, 0.7667], ["Mg", 0.4913, 0.4702, 0.6237], ["Mg", 0.8539, 0.2994, 0.2613], ["O", 0.6005, 0.3414, 0.7836], ["Mg", 0.8733, 0.756, 0.5868], ["Mg", 0.5174, 0.8763, 0.7852], ["O", 0.4137, 0.035, 0.2803], ["H", 0.7169, 0.3736, 0.2063], ["H", 0.0167, 0.4328, 0.1899], ["H", 0.3462, 0.0526, 0.2934], ["H", 0.3986, 0.753, 0.1943], ["H", 0.596, 0.3818, 0.8129], ["H", 0.171, 0.054, 0.9296], ["H", 0.0625, 0.1995, 0.8691], ["H", 0.5111, 0.7326, 0.8597]]}, "structure_after_r2scan": {"lattice_angstrom": [[11.424, 0.0, 0.0], [-5.712, 9.894, 0.0], [0.0, 0.0, 28.252]], "sites_fractional": [["W", 0.162, 0.6168, 0.0599], ["Se", 0.8294, 0.284, 0.0012], ["Se", 0.8292, 0.2833, 0.1193], ["W", 0.3306, 0.9519, 0.0606], ["Se", 0.9953, 0.6174, 0.0011], ["Se", 0.9962, 0.617, 0.1196], ["W", 0.1628, 0.1183, 0.0607], ["Se", 0.8298, 0.7847, 0.0015], ["Se", 0.8293, 0.7847, 0.1199], ["W", 0.3301, 0.4511, 0.0603], ["Se", 0.9965, 0.1175, 0.0013], ["Se", 0.9962, 0.1181, 0.1198], ["W", 0.4966, 0.7842, 0.0602], ["Se", 0.163, 0.4504, 0.001], ["Se", 0.1635, 0.451, 0.1192], ["W", 0.4959, 0.284, 0.0607], ["Se", 0.1624, 0.9498, 0.0026], ["Se", 0.163, 0.951, 0.1198], ["W", 0.663, 0.6183, 0.0606], ["Se", 0.3297, 0.2841, 0.0014], ["Se", 0.3296, 0.2848, 0.1198], ["W", 0.8298, 0.9515, 0.0606], ["Se", 0.4967, 0.6177, 0.0012], ["Se", 0.4961, 0.6179, 0.1196], ["W", 0.6623, 0.1175, 0.0604], ["Se", 0.3296, 0.7846, 0.0012], ["Se", 0.3284, 0.7836, 0.1184], ["W", 0.8297, 0.4507, 0.0604], ["Se", 0.4961, 0.1181, 0.0012], ["Se", 0.4965, 0.1177, 0.12], ["W", 0.9953, 0.7833, 0.0608], ["Se", 0.6626, 0.4509, 0.0016], ["Se", 0.6631, 0.4513, 0.1195], ["W", 0.9962, 0.284, 0.0603], ["Se", 0.6633, 0.9512, 0.0013], ["Se", 0.6624, 0.951, 0.1196], ["Mg", 0.9488, 0.6229, 0.6938], ["O", 0.6504, 0.6967, 0.6953], ["O", 0.5539, 0.3824, 0.6719], ["Mg", 0.3367, 0.507, 0.5335], ["O", 0.2951, 0.6304, 0.4906], ["O", 0.8292, 0.322, 0.8153], ["O", 0.5085, 0.0994, 0.3854], ["O", 0.4503, 0.0112, 0.786], ["O", 0.8842, 0.1237, 0.5459], ["Mg", 0.4466, 0.6839, 0.2787], ["Mg", 0.4869, 0.0534, 0.7166], ["O", 0.8289, 0.6249, 0.7473], ["Mg", 0.0101, 0.1589, 0.4959], ["O", 0.944, 0.6518, 0.3796], ["Mg", 0.8125, 0.4776, 0.5948], ["Ga", 0.3453, 0.2656, 0.48], ["Mg", 0.8632, 0.2052, 0.3585], ["O", 0.1753, 0.1131, 0.909], ["O", 0.9797, 0.3901, 0.3156], ["Mg", 0.438, 0.5039, 0.4168], ["O", 0.818, 0.3239, 0.4007], ["O", 0.1986, 0.4923, 0.5789], ["Mg", 0.1577, 0.4072, 0.3431], ["O", 0.1974, 0.8948, 0.4636], ["Ga", 0.1375, 0.0641, 0.848], ["O", 0.4707, 0.9221, 0.4671], ["O", 0.2622, 0.1723, 0.8034], ["Mg", 0.1869, 0.3374, 0.6204], ["O", 0.3499, 0.1977, 0.4204], ["O", 0.8045, 0.0723, 0.6576], ["Mg", 0.2206, 0.1984, 0.3704], ["Mg", 0.6736, 0.2876, 0.6607], ["O", 0.5056, 0.5898, 0.567], ["Mg", 0.6005, 0.7958, 0.5717], ["Mg", 0.9662, 0.9935, 0.3853], ["Mg", 0.3007, 0.9986, 0.4016], ["Mg", 0.8319, 0.8261, 0.6755], ["Mg", 0.1345, 0.2218, 0.7738], ["O", 0.0826, 0.9065, 0.8198], ["O", 0.4623, 0.6879, 0.4066], ["Mg", 0.8788, 0.1855, 0.8157], ["O", 0.0139, 0.8376, 0.539], ["O", 0.9656, 0.989, 0.458], ["O", 0.3117, 0.411, 0.4699], ["O", 0.7894, 0.8086, 0.389], ["Mg", 0.1523, 0.6095, 0.5366], ["O", 0.4754, 0.7281, 0.8297], ["O", 0.5206, 0.3754, 0.4982], ["O", 0.8584, 0.4529, 0.6576], ["Ga", 0.5133, 0.7329, 0.6953], ["O", 0.5149, 0.3211, 0.3195], ["Mg", 0.2015, 0.6948, 0.7246], ["O", 0.1425, 0.7428, 0.2832], ["Mg", 0.4046, 0.9964, 0.5954], ["O", 0.0052, 0.4367, 0.2227], ["Mg", 0.6415, 0.1876, 0.7945], ["O", 0.0215, 0.544, 0.7422], ["Mg", 0.6212, 0.7993, 0.3625], ["Mg", 0.0185, 0.1456, 0.6864], ["Mg", 0.3353, 0.8523, 0.2734], ["Mg", 0.2646, 0.9867, 0.7773], ["Ga", 0.3405, 0.9233, 0.5061], ["Ga", 0.089, 0.9561, 0.4907], ["O", 0.482, 0.8466, 0.3226], ["O", 0.9643, 0.768, 0.6471], ["O", 0.0626, 0.1249, 0.6177], ["Mg", 0.3669, 0.2138, 0.6626], ["O", 0.7898, 0.6609, 0.4677], ["O", 0.2774, 0.8102, 0.5586], ["Mg", 0.1749, 0.4669, 0.4511], ["Mg", 0.0345, 0.4822, 0.6319], ["Mg", 0.9549, 0.4846, 0.3685], ["O", 0.4494, 0.4691, 0.7554], ["O", 0.1729, 0.6705, 0.654], ["Mg", 0.3134, 0.6955, 0.3634], ["Mg", 0.0274, 0.3837, 0.732], ["Ga", 0.4647, 0.7581, 0.4667], ["O", 0.5702, 0.6444, 0.3114], ["Mg", 0.1131, 0.6951, 0.4274], ["Ga", 0.8799, 0.358, 0.4627], ["O", 0.1421, 0.5376, 0.3938], ["O", 0.2692, 0.5746, 0.3049], ["Mg", 0.7343, 0.1564, 0.5512], ["O", 0.3809, 0.7033, 0.7407], ["O", 0.7611, 0.5889, 0.561], ["O", 0.7068, 0.0397, 0.7954], ["O", 0.3347, 0.2988, 0.6043], ["Mg", 0.5378, 0.2873, 0.3879], ["Ga", 0.2998, 0.4263, 0.714], ["O", 0.6148, 0.7692, 0.4962], ["O", 0.5921, 0.9302, 0.7119], ["Ga", 0.5797, 0.0261, 0.342], ["Mg", 0.6334, 0.5315, 0.725], ["Mg", 0.1377, 0.9473, 0.6839], ["Ga", 0.8839, 0.0463, 0.6012], ["Mg", 0.6239, 0.5708, 0.5179], ["Mg", 0.6258, 0.0859, 0.4367], ["O", 0.6869, 0.2044, 0.7237], ["O", 0.6051, 0.4992, 0.3921], ["O", 0.3491, 0.1066, 0.7186], ["O", 0.5244, 0.08, 0.6488], ["Ga", 0.7582, 0.0884, 0.7299], ["Ga", 0.5078, 0.4732, 0.3306], ["Mg", 0.5786, 0.2619, 0.5288], ["O", 0.3715, 0.5299, 0.6618], ["O", 0.0329, 0.1654, 0.8407], ["O", 0.0012, 0.5887, 0.5734], ["Mg", 0.5723, 0.2239, 0.2793], ["O", 0.7051, 0.3272, 0.2326], ["O", 0.4151, 0.7796, 0.2289], ["O", 0.2405, 0.9945, 0.6231], ["Mg", 0.112, 0.5622, 0.273], ["O", 0.4069, 0.0898, 0.5339], ["Ga", 0.7859, 0.6431, 0.4023], ["Mg", 0.2105, 0.1145, 0.5815], ["O", 0.2225, 0.2429, 0.7057], ["Mg", 0.9138, 0.6385, 0.5149], ["O", 0.3326, 0.3986, 0.3599], ["O", 0.4955, 0.7889, 0.6345], ["Mg", 0.8492, 0.4719, 0.7772], ["O", 0.0733, 0.3553, 0.6677], ["O", 0.7042, 0.0143, 0.3846], ["O", 0.0107, 0.3125, 0.4702], ["O", 0.7109, 0.2262, 0.4881], ["Mg", 0.4106, 0.2731, 0.7591], ["Ga", 0.6128, 0.9808, 0.6415], ["O", 0.2426, 0.8145, 0.3796], ["O", 0.136, 0.9944, 0.3637], ["O", 0.9467, 0.1862, 0.7475], ["O", 0.1829, 0.1404, 0.5118], ["O", 0.9943, 0.5505, 0.4754], ["O", 0.7841, 0.8598, 0.6045], ["Mg", 0.3124, 0.6419, 0.6252], ["Mg", 0.0982, 0.8097, 0.3391], ["O", 0.9819, 0.9595, 0.7143], ["Mg", 0.3744, 0.5729, 0.7897], ["O", 0.6046, 0.9786, 0.5745], ["O", 0.6941, 0.2874, 0.583], ["Mg", 0.9766, 0.817, 0.7637], ["O", 0.0386, 0.1923, 0.3649], ["O", 0.1442, 0.8301, 0.7336], ["O", 0.7056, 0.1666, 0.3044], ["Mg", 0.7821, 0.8303, 0.4613], ["Mg", 0.1238, 0.7773, 0.6065], ["O", 0.1966, 0.4207, 0.7673], ["Mg", 0.4926, 0.4779, 0.6237], ["Mg", 0.8514, 0.3135, 0.2625], ["O", 0.6036, 0.3486, 0.7844], ["Mg", 0.8759, 0.7655, 0.5876], ["Mg", 0.5198, 0.8838, 0.7861], ["O", 0.4081, 0.0462, 0.2787], ["H", 0.7156, 0.3955, 0.2107], ["H", 0.9941, 0.4635, 0.1917], ["H", 0.3385, 0.0625, 0.2908], ["H", 0.3938, 0.7622, 0.196], ["H", 0.5997, 0.3907, 0.8135], ["H", 0.1744, 0.0417, 0.9273], ["H", 0.0719, 0.2194, 0.8688], ["H", 0.5192, 0.7402, 0.8597]]}, "definitions": "The barrier for holes is the channel's valence edge less the insulator's, and that for electrons is the insulator's conduction edge less the channel's. By our own rule, the glass's valence edge passes over one filled level for every 20 anions, which in oxides usually puts it 0.2 to 0.7 eV under the highest, and with nitrogen can put it further. Its conduction edge passes over up to as many empty levels that are spread over fewer than ten atoms.", "run_times": ["r²SCAN and HSE06 on the channel in our DFT code, 2 runs (3 to 12 atoms): 24 to 45 s each on 16 vCPUs (AMD EPYC, Intel Xeon).", "melt, quench and vibrations of the glass with PET-MAD, 6 runs (126 atoms): 2,726 to 3,379 s each on 4 vCPUs (AMD EPYC).", "r²SCAN relaxation of the glass in our DFT code, 6 runs (126 atoms): 96 to 227 s each on 16 vCPUs (AMD EPYC).", "levels of the glass in our DFT code, once with HSE06 and twice with dielectric-dependent PBE0, 6 runs (126 atoms): 321 to 551 s each on 16 vCPUs (AMD EPYC).", "melt and quench of the film with PET-MAD, 16 runs (159 atoms): 1,903 to 3,832 s each on 4 vCPUs (AMD EPYC).", "relaxation of the sheet on the film with PET-MAD and D3, 16 runs (195 atoms): 452 to 760 s each on 4 vCPUs (AMD EPYC).", "r²SCAN+rVV10 relaxation of the stack in our DFT code, 16 runs (195 atoms): 82 to 324 s each on 16 vCPUs (AMD EPYC, Intel Xeon)."]}